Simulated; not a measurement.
{"conductor": "Mo (bcc)", "grain_boundary": "asymmetric 52.2° boundary (3 -4 0)/(2 -11 10) (Σ75)", "guest": "H", "series": ["One H atom in each repeat of the asymmetric 52.2° boundary (3 -4 0)/(2 -11 10) (Σ75) of Mo (bcc)"], "method_of_the_energies": "Plane-wave PAW DFT in our DFT code, at 0 K, without vibrations or spin–orbit coupling. The periodic cell has 296 atoms, and two boundaries about 16 Å apart, which an inversion makes alike. r²SCAN relaxed its atoms (to 0.015 eV/Å, on a coarser mesh, and without the program's test for saddles) and its third vector. The energies are single points on a mesh of 14 k-points in the whole zone, in a single layer along the normal, with a Gaussian smearing of 0.15 eV extrapolated to none, and with the search for lower electronic states on. Those in PBEsol and RPBE are on r²SCAN's structures, scaled evenly to each method's own bulk volume. The plane waves fade out smoothly around 540 eV in r²SCAN, 510 eV in PBEsol and 510 eV in RPBE. The segregation energy is the cost of moving the guest to the boundary from the perfect crystal, so a negative one favours the boundary. In the perfect crystal the guest has the lowest of 2 forms that r²SCAN relaxed, in holes that a learned potential proposed or in an atom's place. That cell is fixed, and has 144 sites and 64 k-points. Any of the host's atoms that are gained or lost count at the bulk's energy. The clean boundary has the same cutoffs and k-points.", "method_of_the_resistance": "Landauer transmission at zero bias between two semi-infinite perfect crystals, from plane-wave PAW DFT in our DFT code, in r²SCAN, PBEsol and LAK (the meta-GGA of Lebeda, Aschebrock and Kümmel), all on one structure. The junction's potential comes from a slab of 437 atoms, with about 15 Å or more of each crystal, k-points that span 38 Å or more, a Gaussian smearing of 0.1 eV and no search for lower electronic states. Each crystal's potential comes from a bulk run of its own. The plane waves fade out smoothly around 540 eV in r²SCAN, 510 eV in PBEsol and 570 eV in LAK. The conductance per area, G, is averaged over the electrons' energies at 300 K, with the atoms at rest, and is summed over 32 inequivalent k-points in r²SCAN, on a fixed mesh of 10×6. With G₁ and G₂ the perfect crystals' ballistic conductances, the specific resistance is 1/G − (1/G₁ + 1/G₂)/2, a formula that takes the arriving electrons' directions to be randomised. 1 fΩ m² is 10⁻¹⁵ Ω m². The junction is one boundary of the periodic cell, cut midway to the next on each side, and not relaxed again. The program's second, refined self-consistent run was left out.", "structure_found_by": "The clean boundary is the lowest that r²SCAN relaxed after a search on learned potentials. The learned potential PET-MAD relaxed one H atom in each of 250 of the boundary's holes, which gave 210 unlike sites that lie within 4 Å of its plane and beside a disturbed atom. This series takes that potential's three lowest, and others spread evenly over its ranks. This one was number 24 from the lowest, and r²SCAN relaxed it, with no annealing. The guests repeat with the cell.", "tests": "For three lone O and C atoms at such boundaries in Ru and Cu, finer meshes at the boundary changed the segregation energy by at most 0.025 eV (2.5%). A finer sum over k-points, with 15 Å of each crystal in place of 11, changed the added resistance by at most 3% of itself. Thicker grains weren't tested with a guest. Without one, grains about 1.7 times as thick changed the resistance by 7% in MoSi2, by 4% in Cu and by under 2% in seven other conductors. On 15 ordered grain boundaries in 11 conductors, 25 Å of each crystal in the slab changed the resistance by at most 0.5%. As a second code, SIESTA with TBtrans repeated 21 of our smaller general boundaries and faults in PBEsol, on the same structures and by the same formula. Of those, 9 had guests, and all were drawn at random. Our DFT code's whole resistance differed from SIESTA's by a median 0.9%, and by at most 19%.", "lab_check": "We found no usable measurement of what a known amount of an impurity adds to a boundary's resistance. On elemental metals' clean boundaries this method missed its lab check, as in earlier studies, since real polycrystals resisted up to several times as much. These energies haven't been compared with measurements.", "geometry": {"chosen": "At random, from the boundaries with unlike planes on the two sides that fit a small periodic cell, are turned by over 15° and lie over 10° from a symmetric one, leaving out those near Σ3 to Σ11. It stands for a general boundary, but isn't a draw from a real film's.", "lower grain": {"plane": "(3 -4 0)", "along_x": "[0 0 -1]"}, "upper grain": {"plane": "(2 -11 10)", "along_x": "[-1 -2 -2]"}, "disorientation_deg": 52.2, "that_smallest_equivalent_rotation's_axis_from_the_boundary's_normal_deg": 90, "sigma": 75, "largest_strain_of_either_grain_in_the_plane_percent": 0.0, "r²SCAN_lattice_constants_A": [3.151, 3.151, 3.151]}, "guests_per_nm2": 0.67, "segregation_energy_eV": {"r²SCAN": -0.63, "PBEsol": -0.67, "RPBE": -0.61}, "resistance": {"r²SCAN": {"specific_resistance_fOhm_m2": 0.969, "conductance_per_fOhm_m2": 0.5501, "perfect_crystal's_ballistic_conductance_per_fOhm_m2": {"lower grain": 1.19, "upper grain": 1.17}, "percent_of_channels_reflected": {"lower grain": 53.6, "upper grain": 52.9}, "percent_that_must_reflect_for_want_of_a_channel_at_the_same_wavevector_of_this_cell": {"lower grain": 6.0, "upper grain": 4.0}, "change_in_the_resistance_on_every_other_k_point_percent": 0.2}, "PBEsol": {"specific_resistance_fOhm_m2": 0.93, "conductance_per_fOhm_m2": 0.5707, "perfect_crystal's_ballistic_conductance_per_fOhm_m2": {"lower grain": 1.22, "upper grain": 1.21}, "percent_of_channels_reflected": {"lower grain": 53.4, "upper grain": 52.7}, "percent_that_must_reflect_for_want_of_a_channel_at_the_same_wavevector_of_this_cell": {"lower grain": 5.0, "upper grain": 4.0}, "change_in_the_resistance_on_every_other_k_point_percent": 0.6}, "LAK": {"specific_resistance_fOhm_m2": 1.02, "conductance_per_fOhm_m2": 0.5257, "perfect_crystal's_ballistic_conductance_per_fOhm_m2": {"lower grain": 1.15, "upper grain": 1.13}, "percent_of_channels_reflected": {"lower grain": 54.1, "upper grain": 53.4}, "percent_that_must_reflect_for_want_of_a_channel_at_the_same_wavevector_of_this_cell": {"lower grain": 6.0, "upper grain": 4.0}, "change_in_the_resistance_on_every_other_k_point_percent": 0.3}}, "its_range_across_methods_as_percent_of_their_mean": 9.5, "resistivity_that_one_such_boundary_across_a_line_every_10_nm_would_add_uOhm_cm": {"r²SCAN": 9.69, "PBEsol": 9.3, "LAK": 10.2}, "the_clean_boundary": {"r²SCAN_energy_J_m2": 2.03, "specific_resistance_fOhm_m2": {"r²SCAN": 0.945, "PBEsol": 0.906, "LAK": 0.999}}, "added_resistance": {"fOhm_m2": {"r²SCAN": 0.024, "PBEsol": 0.024, "LAK": 0.023}, "as_percent_of_the_clean": {"r²SCAN": 2.5, "PBEsol": 2.6, "LAK": 2.3}, "agreement": "Every method has the resistance rise.", "fOhm_m2_on_every_other_k_point": {"r²SCAN": 0.029, "PBEsol": 0.03, "LAK": 0.028}}, "the_boundary": {"about": "In r²SCAN, against the perfect crystal with as many atoms. An atom is disturbed if its dozen or so nearest neighbours lie, as a root mean square, over 0.27 Å from their places on either side. Those counts, the distances and the holes are of the host's atoms alone. A guest's neighbours reach to 1.25 times its shortest bond to another element, allowing for the atoms' sizes.", "guests": [{"height_over_the_boundary's_plane_A": -2.2, "neighbours_A": [["Mo", 1.91], ["Mo", 1.96], ["Mo", 2.0], ["Mo", 2.02]], "Voronoi_volume_A3": 10.9, "Bader_charge_e": -0.52}], "the_guest_in_the_bulk": {"sort": "an added atom", "neighbours_A": [["Mo", 1.83], ["Mo", 1.83], ["Mo", 1.83], ["Mo", 1.84]], "Voronoi_volume_A3": 8.8, "Bader_charge_e": -0.56}, "farthest_that_a_host_atom_moved_A": 0.5, "with_the_guests": {"repeat's_area_A2": 148.9, "excess_volume_A3_per_A2": 0.25, "disturbed_atoms_per_nm2": 32.2, "thickness_of_their_layer_A": 7.3, "change_in_pairs_within_3.8_A_per_nm2": {"Mo–Mo": -8.1}, "shortest_distances_A": {"Mo–Mo": {"here": 2.39, "in_the_bulk": 2.73}}, "roomiest_hole's_distance_to_its_atoms_A": {"here": 2.23, "in_the_bulk": 1.76}}, "clean": {"repeat's_area_A2": 148.9, "excess_volume_A3_per_A2": 0.23, "disturbed_atoms_per_nm2": 31.6, "thickness_of_their_layer_A": 5.2, "change_in_pairs_within_3.8_A_per_nm2": {"Mo–Mo": -7.4}, "shortest_distances_A": {"Mo–Mo": {"here": 2.39, "in_the_bulk": 2.73}}, "roomiest_hole's_distance_to_its_atoms_A": {"here": 2.23, "in_the_bulk": 1.76}}}, "structure": {"repeat_in_the_plane_A": [[9.4523, 0.0, 0.0], [-3.1508, 15.7539, 0.0]], "lower_crystal": {"fills_the_heights_below_A": -0.158, "vectors_A": [[-3.1508, 0.0, 0.0], [0.0, -15.7539, 0.0], [1.5754, -2.2055, 0.3151]], "atoms_A": [["Mo", 4.726, 7.877, 0.0]]}, "atoms_between_A": [["Mo", 4.726, 7.879, -0.005], ["Mo", -1.575, 7.877, 0.0], ["Mo", 1.575, 7.875, 0.005], ["Mo", 3.181, 5.678, 0.292], ["Mo", 6.33, 5.674, 0.294], ["Mo", 0.032, 5.672, 0.302], ["Mo", 1.617, 3.467, 0.596], ["Mo", 4.766, 3.472, 0.598], ["Mo", 7.917, 3.465, 0.607], ["Mo", 3.171, 1.255, 0.914], ["Mo", 6.315, 1.26, 0.919], ["Mo", 0.016, 1.252, 0.93], ["Mo", -1.597, 14.806, 1.275], ["Mo", 4.699, 14.808, 1.28], ["Mo", 1.548, 14.808, 1.285], ["Mo", 6.254, 12.616, 1.6], ["Mo", -0.044, 12.619, 1.605], ["Mo", 3.101, 12.611, 1.616], ["Mo", -1.622, 10.399, 1.896], ["Mo", 4.682, 10.405, 1.913], ["Mo", 1.536, 10.401, 1.919], ["Mo", 0.007, 8.176, 2.205], ["Mo", 6.29, 8.174, 2.209], ["Mo", 3.155, 8.177, 2.221], ["Mo", 7.923, 5.979, 2.52], ["Mo", 4.768, 5.99, 2.524], ["Mo", 1.622, 5.97, 2.531], ["Mo", 3.218, 3.81, 2.779], ["Mo", 6.371, 3.815, 2.79], ["Mo", 0.067, 3.798, 2.798], ["Mo", 4.767, 1.579, 3.071], ["Mo", 1.618, 1.566, 3.074], ["Mo", 7.918, 1.562, 3.095], ["Mo", 6.243, 15.103, 3.504], ["Mo", 3.089, 15.117, 3.515], ["Mo", -0.048, 15.108, 3.526], ["Mo", -1.662, 12.939, 3.802], ["Mo", 4.636, 12.963, 3.829], ["Mo", 1.476, 12.976, 3.857], ["Mo", -0.083, 10.742, 4.065], ["Mo", 6.209, 10.737, 4.077], ["Mo", 3.066, 10.709, 4.099], ["Mo", -1.602, 8.463, 4.345], ["Mo", 1.615, 8.439, 4.407], ["Mo", 4.708, 8.478, 4.431], ["Mo", 6.399, 6.248, 4.78], ["Mo", 3.245, 6.267, 4.784], ["Mo", 0.093, 6.239, 4.808], ["Mo", 4.875, 4.12, 5.001], ["Mo", 8.031, 4.104, 5.02], ["Mo", 1.73, 4.082, 5.023], ["Mo", 3.295, 1.896, 5.135], ["Mo", 0.141, 1.878, 5.156], ["Mo", 6.419, 1.912, 5.171], ["H", 2.774, 15.721, 5.354], ["Mo", -1.748, 15.403, 5.733], ["Mo", 4.54, 15.329, 5.964], ["Mo", 6.111, 13.289, 6.115], ["Mo", 2.9, 13.209, 6.131], ["Mo", -0.24, 13.216, 6.163], ["Mo", 1.399, 10.992, 6.209], ["Mo", -1.784, 11.047, 6.216], ["Mo", 4.549, 11.081, 6.218], ["Mo", -0.087, 8.771, 6.327], ["Mo", 6.271, 8.729, 6.468], ["Mo", 1.145, 15.469, 6.481], ["Mo", 3.193, 8.721, 6.655], ["Mo", 4.969, 6.538, 7.124], ["Mo", -1.308, 6.561, 7.209], ["Mo", 8.232, 1.884, 7.212], ["Mo", 3.484, 4.27, 7.217], ["Mo", 1.822, 6.364, 7.237], ["Mo", 2.034, 1.873, 7.253], ["Mo", 0.306, 4.151, 7.254], ["Mo", 6.669, 4.397, 7.287], ["Mo", 5.152, 2.152, 7.325], ["Mo", 1.115, 8.79, 8.395], ["Mo", -1.583, 9.448, 8.432], ["Mo", 2.66, 11.045, 8.46], ["Mo", 5.238, 10.155, 8.463], ["Mo", 4.212, 13.214, 8.498], ["Mo", -0.028, 11.669, 8.512], ["Mo", 6.8, 12.374, 8.52], ["Mo", 1.506, 13.904, 8.615], ["Mo", -1.137, 14.668, 8.619], ["Mo", 5.699, 15.384, 8.742], ["Mo", 6.197, 0.316, 8.985], ["Mo", 3.494, 1.01, 9.235], ["Mo", 0.748, 1.894, 9.392], ["Mo", 7.589, 2.705, 9.453], ["Mo", 2.314, 4.081, 9.541], ["Mo", 4.963, 3.375, 9.57], ["Mo", -0.299, 4.901, 9.655], ["Mo", 3.946, 6.277, 9.699], ["Mo", 6.525, 5.6, 9.707], ["Mo", 1.399, 6.943, 10.105], ["Mo", -1.187, 7.707, 10.199], ["Mo", 5.639, 8.401, 10.229], ["Mo", 3.083, 9.192, 10.409], ["Mo", 0.451, 9.993, 10.592], ["Mo", 7.277, 10.7, 10.644], ["Mo", 4.657, 11.436, 10.684], ["Mo", 2.03, 12.195, 10.768], ["Mo", -0.624, 12.922, 10.815], ["Mo", 6.206, 13.651, 10.878], ["Mo", 3.577, 14.377, 10.983], ["Mo", 0.918, 15.077, 11.118], ["Mo", 1.411, 0.059, 11.244], ["Mo", 8.221, 0.796, 11.354], ["Mo", 5.588, 1.527, 11.469], ["Mo", 2.943, 2.265, 11.604], ["Mo", 0.309, 3.022, 11.709], ["Mo", 7.135, 3.758, 11.8], ["Mo", 4.5, 4.496, 11.868], ["Mo", 1.898, 5.211, 11.993], ["Mo", -0.735, 5.945, 12.127], ["Mo", 6.108, 6.675, 12.197], ["Mo", 3.515, 7.421, 12.324], ["Mo", 0.901, 8.159, 12.478], ["Mo", -1.726, 8.898, 12.574], ["Mo", 5.135, 9.633, 12.67], ["Mo", 2.535, 10.384, 12.778], ["Mo", -0.107, 11.133, 12.886], ["Mo", 6.715, 11.873, 12.964], ["Mo", 4.098, 12.598, 13.051], ["Mo", 1.457, 13.326, 13.151], ["Mo", -1.184, 14.063, 13.246], ["Mo", 5.632, 14.788, 13.346], ["Mo", 2.995, 15.513, 13.455], ["Mo", 3.512, 0.495, 13.569], ["Mo", 0.866, 1.222, 13.676], ["Mo", 7.683, 1.957, 13.782], ["Mo", 5.06, 2.695, 13.89], ["Mo", 2.435, 3.43, 13.992], ["Mo", -0.195, 4.167, 14.1], ["Mo", 6.628, 4.902, 14.206], ["Mo", 4.022, 5.64, 14.306], ["Mo", 1.408, 6.373, 14.427], ["Mo", -1.217, 7.11, 14.536], ["Mo", 5.621, 7.852, 14.643], ["Mo", 3.017, 8.592, 14.754], ["Mo", 0.396, 9.334, 14.864], ["Mo", 7.219, 10.071, 14.972], ["Mo", 4.605, 10.81, 15.072], ["Mo", 1.983, 11.546, 15.175], ["Mo", -0.648, 12.281, 15.277], ["Mo", 6.174, 13.014, 15.377], ["Mo", 3.542, 13.745, 15.477], ["Mo", 0.907, 14.475, 15.58], ["Mo", -1.73, 15.204, 15.686]], "upper_crystal": {"fills_the_heights_above_A": 15.738, "vectors_A": [[-9.4523, 0.0, 0.0], [3.1508, -15.7539, 0.0], [-2.6256, 0.7352, 0.105]], "atoms_A": [["Mo", 1.421, -0.549, 15.686]]}}, "run_times": ["relaxations of the guest in the boundary's holes, on the learned potential PET-MAD (296 atoms): 1,130 s on 32 vCPUs (AMD EPYC).", "r²SCAN relaxation of the boundary with its guest, in our DFT code (296 atoms): 296 s on 32 vCPUs (AMD EPYC).", "r²SCAN single points of the grains' perfect crystals, in our DFT code, 2 runs (1 atoms): 7 to 11 s each on one H200.", "r²SCAN relaxation of the clean boundary, in our DFT code (294 atoms): 13 s on one H200.", "relaxations of the guest in the perfect crystal's holes, on the learned potential PET-MAD (145 atoms): 51 s on 32 vCPUs (Intel Xeon).", "r²SCAN relaxation of the guest in the perfect crystal, in our DFT code, 2 runs (144 to 145 atoms): 21 to 32 s each on one H200.", "r²SCAN single point of the perfect supercell, in our DFT code, 2 runs (144 atoms): 8 to 79 s each on one H200.", "r²SCAN single point of the guest in the perfect crystal, in our DFT code (145 atoms): 84 s on one H200.", "PBEsol relaxation of the bulk, in our DFT code (1 atoms): 7 s on 16 vCPUs (AMD EPYC).", "PBEsol single point of the guest in the perfect crystal, in our DFT code (145 atoms): 65 s on one H200.", "PBEsol single point of the perfect supercell, in our DFT code (144 atoms): 38 s on one H200.", "RPBE relaxation of the bulk, in our DFT code (1 atoms): 9 s on 16 vCPUs (AMD EPYC).", "RPBE single point of the guest in the perfect crystal, in our DFT code (145 atoms): 60 s on one H200.", "RPBE single point of the perfect supercell, in our DFT code (144 atoms): 38 s on one H200.", "r²SCAN single point of the bicrystal with its guests, in our DFT code (296 atoms): 197 s on one H100.", "PBEsol single point of the bicrystal with its guests, in our DFT code (296 atoms): 93 s on one H100.", "PBEsol single points of the grains' perfect crystals, in our DFT code (1 atoms): 12 s on one H200.", "RPBE single point of the bicrystal with its guests, in our DFT code (296 atoms): 110 s on one H100.", "RPBE single points of the grains' perfect crystals, in our DFT code (1 atoms): 12 s on one H200.", "r²SCAN single point of the bicrystal, in our DFT code (294 atoms): 154 s on one H200.", "PBEsol single point of the bicrystal, in our DFT code (294 atoms): 83 s on one H200.", "RPBE single point of the bicrystal, in our DFT code (294 atoms): 97 s on one H100.", "r²SCAN transmission in our DFT code (437 atoms): 927 s on one H100.", "PBEsol transmission in our DFT code (437 atoms): 810 s on one H100.", "LAK transmission in our DFT code (437 atoms): 1,091 s on one H100.", "r²SCAN transmission in our DFT code (436 atoms): 521 s on one H200.", "PBEsol transmission in our DFT code (436 atoms): 451 s on one H200.", "LAK transmission in our DFT code (436 atoms): 591 s on one H200.", "r²SCAN relaxation of the boundary with its guests taken out again, in our DFT code (294 atoms): 786 s on 32 vCPUs (Intel Xeon)."]}